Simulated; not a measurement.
{"material": "amorphous Mg₀.₇Hf₀.₃O₁.₃ on monolayer WS₂", "family": "amorphous insulators on monolayer channels", "design": {"channel": "WS2", "host": "Mg", "guest": "Hf", "share": 0.3, "nitrogen": 0}, "what": "one cell of amorphous Mg₀.₇Hf₀.₃O₁.₃", "formula": "Hf15Mg35O65", "method": "Quenched from the melt with the learned potential PET-MAD, which also gave the vibrations, and relaxed with its cell in r²SCAN (our DFT code). The gap with vibrations is from one snapshot, so its difference from the gap at rest is noisy. A gap is at Γ. It passes over one filled level for every 20 anions, and up to as many empty ones that are spread over fewer than ten atoms. The optical permittivity is from r²SCAN in VASP.", "check_against_measurements": {"summary": "This method failed its check, against 20 barriers for holes by photoemission on MoS₂ and WS₂ of one or more layers. A change of insulator was 1.31 eV off (root mean square), where 0.5 was allowed and predicting no change gives 1.28. The values were 1.0 eV off, and the worst, one each of TiO₂ and ZnO, 2.5 eV. Three changes of channel on silica were 0.95 eV off, against 0.57. Six conduction edges by internal photoemission were from 0.4 eV too low to 1.4 eV too high. These figures are from before hydrogen was tethered to the anions in the melt. The channel's gap, which the barrier for electrons subtracts, is unchecked, as are the density, the permittivity and the bonds.", "properties": {}}, "caveats": ["By our own rule, a cell is partly crystallised if its cations' strongest Bragg peak is over half a perfect crystal's. Glassy ones have 0.15 to 0.4 of it, and some lie between.", "The hybrid's gaps of these glasses can miss those of real films by about 2 eV either way. Silica's is 9.9 eV against a measured 8.9 (Afanas'ev and Stesmans, 2000)."], "quench_ps": 14.4, "partly_crystallised": false, "density_g_cm3": 5.468, "optical_permittivity_zz": 3.293, "gap_ev": {"r2scan": 4.04, "hse06": 5.025, "dielectric_dependent_pbe0": 6.263, "dielectric_dependent_pbe0_with_vibrations": 5.933}, "cations": {"Hf": {"anions_around": 6.2, "median_bond_angstrom": 2.107}, "Mg": {"anions_around": 4.857, "median_bond_angstrom": 2.033}}, "largest_force_left_ev_angstrom": 0.044, "structure_from_learned_potential": {"lattice_angstrom": [[11.151, 0.0, 0.0], [0.0, 11.151, 0.0], [0.0, 0.0, 11.151]], "sites_fractional": [["Hf", 0.8069, 0.2465, 0.1342], ["O", 0.7639, 0.6124, 0.0093], ["O", 0.0075, 0.5638, 0.2661], ["O", 0.4052, 0.0467, 0.7563], ["O", 0.5069, 0.5249, 0.2749], ["O", 0.6803, 0.3814, 0.1789], ["Hf", 0.9298, 0.6497, 0.104], ["Hf", 0.6373, 0.5499, 0.1318], ["O", 0.6179, 0.8879, 0.6609], ["Mg", 0.8316, 0.7962, 0.4636], ["O", 0.6986, 0.8798, 0.9132], ["O", 0.7795, 0.6103, 0.239], ["Mg", 0.3331, 0.6672, 0.4623], ["Mg", 0.1847, 0.7594, 0.6398], ["Mg", 0.6683, 0.0722, 0.3075], ["O", 0.6238, 0.1623, 0.1483], ["O", 0.5085, 0.0038, 0.3167], ["Mg", 0.705, 0.7887, 0.0614], ["Mg", 0.5512, 0.9595, 0.81], ["O", 0.5113, 0.302, 0.6261], ["Mg", 0.4452, 0.5833, 0.9049], ["Hf", 0.3374, 0.4108, 0.2889], ["O", 0.823, 0.7526, 0.7355], ["O", 0.3572, 0.8527, 0.1853], ["Hf", 0.5406, 0.4769, 0.6404], ["Mg", 0.1967, 0.5807, 0.1146], ["O", 0.8768, 0.8238, 0.0667], ["O", 0.8658, 0.1868, 0.6051], ["O", 0.0523, 0.1108, 0.4622], ["O", 0.2711, 0.5911, 0.2978], ["O", 0.3467, 0.6406, 0.0431], ["O", 0.9803, 0.2059, 0.8194], ["Mg", 0.6564, 0.025, 0.0394], ["O", 0.8353, 0.0811, 0.0193], ["Mg", 0.3385, 0.0592, 0.9146], ["Mg", 0.832, 0.5984, 0.6639], ["O", 0.488, 0.6098, 0.5361], ["O", 0.7052, 0.9265, 0.1851], ["O", 0.8595, 0.0074, 0.7605], ["Mg", 0.129, 0.7934, 0.9372], ["Hf", 0.2884, 0.3144, 0.0097], ["O", 0.1683, 0.1381, 0.6854], ["Mg", 0.9137, 0.2178, 0.4227], ["O", 0.1067, 0.4167, 0.6943], ["O", 0.4959, 0.75, 0.8667], ["O", 0.4471, 0.7677, 0.3707], ["Mg", 0.7361, 0.4723, 0.8888], ["Hf", 0.3483, 0.9322, 0.3736], ["O", 0.2074, 0.4235, 0.8943], ["O", 0.9432, 0.8381, 0.3235], ["Hf", 0.8914, 0.9533, 0.1976], ["Mg", 0.5829, 0.8449, 0.2821], ["Mg", 0.1006, 0.7145, 0.3019], ["Mg", 0.6511, 0.745, 0.7784], ["O", 0.3409, 0.0774, 0.4904], ["Hf", 0.0471, 0.5336, 0.8568], ["O", 0.7415, 0.3018, 0.959], ["O", 0.2086, 0.4055, 0.1539], ["Mg", 0.2513, 0.5249, 0.7123], ["Mg", 0.1212, 0.449, 0.5137], ["Hf", 0.0074, 0.0663, 0.6541], ["O", 0.2186, 0.3466, 0.4042], ["Mg", 0.6042, 0.3735, 0.3353], ["O", 0.954, 0.3931, 0.4971], ["O", 0.8731, 0.9536, 0.5318], ["O", 0.6518, 0.1172, 0.4792], ["O", 0.6684, 0.5561, 0.7367], ["O", 0.1051, 0.9127, 0.6165], ["O", 0.18, 0.8618, 0.3516], ["O", 0.8377, 0.1143, 0.275], ["O", 0.6913, 0.472, 0.4503], ["O", 0.8883, 0.635, 0.5025], ["O", 0.2623, 0.9034, 0.9698], ["O", 0.5617, 0.7263, 0.1368], ["O", 0.5655, 0.4797, 0.9816], ["Mg", 0.5666, 0.3029, 0.0353], ["Mg", 0.0326, 0.3931, 0.1793], ["O", 0.17, 0.6617, 0.797], ["Mg", 0.4968, 0.1995, 0.7654], ["Mg", 0.0445, 0.9345, 0.4432], ["Mg", 0.5214, 0.8033, 0.5411], ["O", 0.2794, 0.0767, 0.2596], ["O", 0.4136, 0.5027, 0.7554], ["Mg", 0.2107, 0.1672, 0.4078], ["Mg", 0.2817, 0.0055, 0.6387], ["O", 0.0221, 0.5065, 0.0349], ["O", 0.4923, 0.9853, 0.9858], ["O", 0.3385, 0.8374, 0.5589], ["O", 0.6654, 0.7815, 0.4268], ["O", 0.049, 0.0121, 0.1352], ["O", 0.1994, 0.1697, 0.955], ["O", 0.6502, 0.1139, 0.7707], ["O", 0.4308, 0.2477, 0.9204], ["Hf", 0.0234, 0.1074, 0.9812], ["Mg", 0.4866, 0.1792, 0.4999], ["O", 0.9817, 0.2575, 0.0783], ["O", 0.4118, 0.3109, 0.1442], ["Mg", 0.6029, 0.621, 0.4024], ["O", 0.1031, 0.7323, 0.12], ["Hf", 0.7323, 0.0345, 0.6156], ["O", 0.4606, 0.2841, 0.3621], ["Mg", 0.4435, 0.1492, 0.2285], ["Hf", 0.8758, 0.8573, 0.8656], ["Mg", 0.9378, 0.3395, 0.6683], ["Hf", 0.8648, 0.505, 0.3808], ["O", 0.8896, 0.3436, 0.2776], ["O", 0.205, 0.601, 0.5561], ["O", 0.8911, 0.4756, 0.7808], ["O", 0.9766, 0.6939, 0.9146], ["Hf", 0.4132, 0.8227, 0.0151], ["Mg", 0.4036, 0.6798, 0.2212], ["O", 0.0362, 0.9435, 0.8928], ["Mg", 0.2016, 0.9346, 0.1666], ["Mg", 0.148, 0.2706, 0.7894], ["Mg", 0.7995, 0.1675, 0.8489]]}, "structure_after_r2scan": {"lattice_angstrom": [[11.359, -0.052, 0.203], [-0.052, 11.008, 0.033], [0.203, 0.033, 11.097]], "sites_fractional": [["Hf", 0.8057, 0.2477, 0.1338], ["O", 0.7682, 0.6114, 0.0103], ["O", 0.0055, 0.5653, 0.2661], ["O", 0.4096, 0.0458, 0.7545], ["O", 0.5072, 0.5229, 0.2771], ["O", 0.6817, 0.3801, 0.1832], ["Hf", 0.9306, 0.6499, 0.1041], ["Hf", 0.6392, 0.548, 0.133], ["O", 0.6201, 0.8869, 0.6608], ["Mg", 0.8232, 0.7982, 0.4588], ["O", 0.7012, 0.8796, 0.9159], ["O", 0.7791, 0.6099, 0.2399], ["Mg", 0.3349, 0.6614, 0.4626], ["Mg", 0.1823, 0.7589, 0.6373], ["Mg", 0.6649, 0.0709, 0.3084], ["O", 0.6234, 0.1607, 0.1469], ["O", 0.5051, 0.0039, 0.3186], ["Mg", 0.7085, 0.7872, 0.0644], ["Mg", 0.551, 0.9571, 0.8118], ["O", 0.5123, 0.3018, 0.6212], ["Mg", 0.4543, 0.5826, 0.9043], ["Hf", 0.3373, 0.4071, 0.2864], ["O", 0.825, 0.752, 0.7377], ["O", 0.3532, 0.8494, 0.1858], ["Hf", 0.5458, 0.4775, 0.6381], ["Mg", 0.199, 0.5832, 0.1196], ["O", 0.8774, 0.8244, 0.0661], ["O", 0.8649, 0.1888, 0.6096], ["O", 0.0507, 0.1133, 0.4652], ["O", 0.2738, 0.5864, 0.2977], ["O", 0.351, 0.6362, 0.0438], ["O", 0.9832, 0.207, 0.8181], ["Mg", 0.6565, 0.0229, 0.0378], ["O", 0.8387, 0.0789, 0.0209], ["Mg", 0.3424, 0.0634, 0.9159], ["Mg", 0.8341, 0.5983, 0.6637], ["O", 0.4865, 0.61, 0.5379], ["O", 0.7054, 0.9264, 0.1862], ["O", 0.8588, 0.0074, 0.7602], ["Mg", 0.1277, 0.7985, 0.9347], ["Hf", 0.2906, 0.3185, 0.0056], ["O", 0.1698, 0.1323, 0.6883], ["Mg", 0.9129, 0.2186, 0.4254], ["O", 0.1073, 0.4159, 0.6943], ["O", 0.4995, 0.7534, 0.8654], ["O", 0.4445, 0.7666, 0.3702], ["Mg", 0.7402, 0.474, 0.8883], ["Hf", 0.3437, 0.9297, 0.373], ["O", 0.209, 0.4247, 0.8901], ["O", 0.9407, 0.8389, 0.319], ["Hf", 0.8888, 0.9562, 0.1949], ["Mg", 0.5795, 0.845, 0.2814], ["Mg", 0.0895, 0.7208, 0.3017], ["Mg", 0.6554, 0.7467, 0.7779], ["O", 0.3364, 0.0768, 0.4896], ["Hf", 0.048, 0.534, 0.856], ["O", 0.7442, 0.3014, 0.9586], ["O", 0.2079, 0.4026, 0.1533], ["Mg", 0.2566, 0.5244, 0.7161], ["Mg", 0.1215, 0.4498, 0.5137], ["Hf", 0.0099, 0.0647, 0.6567], ["O", 0.2194, 0.3447, 0.4064], ["Mg", 0.6009, 0.3719, 0.3411], ["O", 0.9543, 0.3974, 0.4982], ["O", 0.8683, 0.9549, 0.5268], ["O", 0.649, 0.1163, 0.4813], ["O", 0.6703, 0.5545, 0.7356], ["O", 0.0938, 0.9067, 0.6149], ["O", 0.1748, 0.8629, 0.3541], ["O", 0.8334, 0.1149, 0.276], ["O", 0.6866, 0.4725, 0.4543], ["O", 0.8842, 0.6391, 0.4996], ["O", 0.2631, 0.9046, 0.969], ["O", 0.5625, 0.7251, 0.1369], ["O", 0.5711, 0.4799, 0.9826], ["Mg", 0.5673, 0.3007, 0.0334], ["Mg", 0.0327, 0.3918, 0.1787], ["O", 0.1718, 0.6642, 0.7971], ["Mg", 0.5022, 0.199, 0.763], ["Mg", 0.0365, 0.9349, 0.4431], ["Mg", 0.5179, 0.8057, 0.5439], ["O", 0.28, 0.0761, 0.2581], ["O", 0.4176, 0.5021, 0.7563], ["Mg", 0.21, 0.1653, 0.4092], ["Mg", 0.286, 0.0055, 0.6427], ["O", 0.0224, 0.5058, 0.0348], ["O", 0.492, 0.9866, 0.988], ["O", 0.3349, 0.8382, 0.5612], ["O", 0.6604, 0.7843, 0.4248], ["O", 0.0488, 0.0126, 0.1339], ["O", 0.2002, 0.1727, 0.9555], ["O", 0.6524, 0.1143, 0.7757], ["O", 0.4324, 0.2468, 0.9183], ["Hf", 0.0251, 0.1099, 0.9798], ["Mg", 0.4829, 0.1747, 0.498], ["O", 0.9786, 0.2593, 0.0767], ["O", 0.4106, 0.3107, 0.1398], ["Mg", 0.601, 0.6218, 0.4008], ["O", 0.1037, 0.7348, 0.1187], ["Hf", 0.7339, 0.038, 0.6159], ["O", 0.4579, 0.2809, 0.3598], ["Mg", 0.4444, 0.1481, 0.2258], ["Hf", 0.8769, 0.8573, 0.8656], ["Mg", 0.9414, 0.3406, 0.6717], ["Hf", 0.8618, 0.505, 0.3817], ["O", 0.8872, 0.3442, 0.2793], ["O", 0.2066, 0.599, 0.5582], ["O", 0.8943, 0.4791, 0.7814], ["O", 0.9786, 0.6956, 0.9137], ["Hf", 0.4095, 0.8226, 0.0145], ["Mg", 0.4063, 0.6762, 0.2208], ["O", 0.0365, 0.9475, 0.8855], ["Mg", 0.1994, 0.9349, 0.1665], ["Mg", 0.1513, 0.2705, 0.7879], ["Mg", 0.8029, 0.1663, 0.8484]]}, "run_times": ["r²SCAN and HSE06 on the channel in our DFT code, 2 runs (3 to 12 atoms): 22 to 28 s each on 16 vCPUs (AMD EPYC, Intel Xeon).", "melt, quench and vibrations of the glass with PET-MAD, 6 runs (115 atoms): 2,476 to 5,601 s each on 4 vCPUs (AMD EPYC).", "r²SCAN relaxation of the glass in our DFT code, 6 runs (115 atoms): 113 to 581 s each on 16 vCPUs (AMD EPYC, Intel Xeon).", "levels of the glass in our DFT code, once with HSE06 and twice with dielectric-dependent PBE0, 6 runs (115 atoms): 352 to 670 s each on 16 vCPUs (AMD EPYC, Intel Xeon).", "melt and quench of the film with PET-MAD, 16 runs (141 atoms): 2,370 to 2,700 s each on 4 vCPUs (AMD EPYC).", "relaxation of the sheet on the film with PET-MAD and D3, 16 runs (177 atoms): 477 to 722 s each on 4 vCPUs (AMD EPYC, Intel Xeon).", "r²SCAN+rVV10 relaxation of the stack in our DFT code, 16 runs (177 atoms): 84 to 195 s each on 16 vCPUs (AMD EPYC, Intel Xeon)."]}